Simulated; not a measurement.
{"formula": "Ag2Ga2TeSe3", "space_group": "C2", "property": "piezoelectric response", "method": {"name": "r²SCAN+rVV10, from the Berry phases and stresses of strained cells, the Born charges and the vibrations at Γ, at 0 K, with the response to a field in r²SCAN", "program": "dft", "known_error": "In our tests of r²SCAN on three crystals like wurtzite, d₃₃ was 2 to 20% from the measured one, and a soft crystal's coefficients, or those whose electrons' and atoms' parts largely cancel, can be much further off."}, "notes": ["The coefficients are the independent ones of one domain, in Voigt's notation, with x along a and y in the plane of a and b. e is for a held strain, and d for a free crystal.", "The values leave out spin–orbit coupling.", "The remaining notes are on the crystal's structure and ground state.", "r²SCAN+rVV10 puts Cu's and Ag's filled d levels too high, so such a compound's gap is typically 0.6 to 1.1 eV too narrow, and can close."], "caution": "Some of these results are doubtful; see the notes after them.", "structure": {"cell": {"a": 12.649, "b": 6.008, "c": 6.144, "beta": 117.79}, "sites": [["Ag", "4c", 0.1342, 0, 0.8717], ["Ga", "4c", 0.1276, 0.4778, 0.3861], ["Te", "2a", 0, 0.7183, 0], ["Se", "2b", 0, 0.2603, 0.5], ["Se", "4c", 0.2498, 0.2314, 0.2845]], "relaxed_in": "r²SCAN+rVV10", "starting_structure": "a calculated one from the Materials Project"}, "values": {"largest_longitudinal_e_C_per_m2": null, "largest_longitudinal_d_pC_per_N": null, "largest_shear_d_pC_per_N": null, "size_of_hydrostatic_d_pC_per_N": null, "largest_longitudinal_g_mV_m_per_N": null, "largest_thickness_coupling_k2_percent": null, "largest_shear_thickness_coupling_k2_percent": null, "largest_clamped_film_e31f_C_per_m2": null, "largest_harvesting_figure_GPa": null, "e_C_per_m2": null, "d_pC_per_N": null}, "ground_state": {"method": "r²SCAN+rVV10", "program": "dft", "energy_above_hull_meV_per_atom": 11, "magnetic_order": "none"}, "notes_on_the_results": {"notes": ["The numbers that follow are only as calculated, and are too unsure to count as results. The response to a field didn't converge with the k-points. The DFT code puts the error of ε∞ at 0.78.", "Piezoelectric stress coefficients, with x along a and y in the plane of a and b: e₁₄ = −0.11, e₁₆ = −0.15, e₂₁ = −0.24, e₂₂ = −0.05, e₂₃ = 0.17, e₂₅ = 0.11, e₃₄ = 0.13 and e₃₆ = 0.18 C/m². Strain coefficients, for a free crystal, as calculated but too unsure to count: d₁₄ = −7.0, d₁₆ = −8.6, d₂₁ = −5.4, d₂₂ = −1.4, d₂₃ = 6.0, d₂₅ = 4.5, d₃₄ = 8.3 and d₃₆ = 10.2 pC/N.", "Elastic constants, with the atoms free and no field: C₁₁ = 74.5, C₁₂ = 48.1, C₁₃ = 45.4, C₂₂ = 71.9, C₂₃ = 51.2, C₃₃ = 80.7, C₄₄ = 21.2, C₅₅ = 13.9, C₆₆ = 21.3, C₁₅ = −7.4, C₂₅ = 0.5, C₃₅ = 2.2 and C₄₆ = −4.1 GPa.", "The longitudinal e is largest in size along (x, y, z) = (−0.78, 0.61, 0.14), at −0.23 C/m². Of that, +0.69 comes from the electrons with the atoms held, and −0.92 from the atoms' shifts.", "A plate's most nearly longitudinal thickness vibration has a coupling k² of up to 0.6%, with the plate's normal along (x, y, z) = (0.79, 0.61, −0.10). Along it, the static permittivity with the cell held is 10.9, and the stiffness against stretching is 84 GPa. A shear thickness vibration's k² is too unsure to count as a result, since a small error in the forces would change it by more than a quarter.", "In a film that its substrate holds in the plane, the transverse coefficient e₃₁,f, which is the charge on its faces for a stretch in the plane, is up to 0.33 C/m² in size, with the film's normal along (x, y, z) = (−0.87, 0.47, 0.15). The harvesting figure e₃₁,f²/ε is up to 1.1 GPa, with the normal along (x, y, z) = (−0.87, 0.47, 0.15), where the film's relative permittivity is 11.0.", "The strain coefficients d are too unsure to count one by one, since together they would change by more than a quarter with C₁₁, C₂₂, … C₆₆ each 1 GPa stiffer and the vibrations stiffer by their likely error. Most of that change comes from the vibrations, the lowest of which is at 19 cm⁻¹. So stiffened, the largest longitudinal d would be 4.4 pC/N and the largest shear coefficient would be 11.9 pC/N. A plate's largest voltage coefficient g is less sensitive, and is 59.5 mV m/N in size, with the field along (x, y, z) = (0.79, 0.61, −0.10). The hydrostatic coefficient, which is the polarisation that an equal pressure on all sides gives, is less sensitive, and is 0.9 pC/N in size. For a field along the polar axis, in whichever sense gives the larger result, the least of the three principal strain coefficients is −5.9 pC/N.", "Those oversensitive figures came out as follows: the shear k² 3.6%, the largest longitudinal d 5.9 pC/N and the largest shear coefficient 17.2 pC/N.", "The electrons' and the atoms' parts largely cancel, so e and the figures that follow from it are rough."]}, "run_times": {"this_property": ["r²SCAN+rVV10 finite-difference Γ-point phonons with their ground state (8 atoms, 120 k-points): 12 min on 16 vCPUs (AMD EPYC).", "r²SCAN DFPT permittivity and Born charges with their ground state (8 atoms, 120 k-points, 384-point k-mesh for the field's response in a reduced basis): 8.6 min on 16 vCPUs (AMD EPYC).", "r²SCAN DFPT permittivity and Born charges with their ground state (8 atoms, 432 k-points, 2,464-point k-mesh for the field's response in a reduced basis): 15 min on 32 vCPUs (AMD EPYC).", "r²SCAN+rVV10 single point with Berry-phase polarisation, 9 runs (8 atoms, 8×8×8 k-mesh): 60 s to 2.2 min each on 16 vCPUs (AMD EPYC), summing to 13 min.", "Together these used 17 vCPU-hours."]}}